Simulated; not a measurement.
{"formula": "FrSn2Cl5", "space_group": "I4/mcm", "property": "Mössbauer parameters", "of": {"nucleus": "119Sn"}, "method": {"name": "r²SCAN+rVV10", "program": "dft", "known_error": "In our tests its isomer shifts missed 27 measured ones by 0.12 mm/s on average, and its splittings were typically a quarter off, and too large for tin(II)."}, "notes": ["The parameters are for atoms at rest. Velocities are for the γ ray of 23.87 keV. The splitting has the sign of eQVzz, for the excited level's tabulated quadrupole moment Q of −132 mb (Stone, IAEA, INDC(NDS)-0833, 2021).", "The isomer shift is against CaSnO₃ or SnO₂, from the density at the nucleus by a straight line that is fitted to the measured shifts of 27 sites. How well it ranks similar crystals hasn't been tested.", "Spin–orbit coupling is left out, which can move the gradients at and beside Sn. In our tests it moved some heavy elements' by next to nothing, and Bi's in Bi₂Se₃ by over half.", "The remaining notes are on the crystal's structure and ground state.", "Rough estimates, from structures that learned potentials relaxed, put some other structures of this formula higher, and DFT didn't calculate them.", "Nearly all the compounds of Fr from which the hull is built are copies of like elements' compounds, so a missing competing phase is likelier than usual.", "The gap of a halide in r²SCAN+rVV10 is typically 25 to 35% too narrow, by our tests."], "values": {"sites": {"Sn": {"isomer_shift_mm_per_s": 4.0, "quadrupole_splitting_mm_per_s": -1.33, "Vzz_1e21_V_per_m2": 14.6, "asymmetry": 0.77, "Vzz_axis": "at right angles to c"}}}, "structure": {"cell": {"a": 8.096, "c": 15.142}, "sites": [["Fr", "4a", 0, 0, 0.25], ["Sn", "8h", 0.1808, 0.6808, 0], ["Cl", "4c", 0, 0, 0], ["Cl", "16l", 0.1626, 0.6626, 0.3773]], "relaxed_in": "r²SCAN+rVV10", "starting_structure": "a guess, made by putting other elements into another crystal's structure, with its cell estimated from like compounds, by learned potentials and a fit to DFT's volumes"}, "ground_state": {"method": "r²SCAN+rVV10", "program": "dft", "energy_above_hull_meV_per_atom": 0, "magnetic_order": "none"}, "notes_on_the_results": {"notes": ["By Löwdin's projections, Sn's valence shell holds 1.91 s and 1.37 p electrons, of which the p orbital along the axis of Vzz holds 0.39 electrons, and the two across it 0.49 each on average. These counts move charge from anions to cations, so they compare only between sites with like neighbours, and to about 0.03 electron. In our tests an imbalance of under 0.2 electron followed the gradient poorly. In a few test crystals an s electron was worth about +3.6 mm/s of shift, and a p electron −0.4."]}, "run_times": {"this_property": ["r²SCAN+rVV10 single point with electric field gradients (16 atoms, 75 k-points): 80 s on 4 vCPUs (Intel Xeon).", "r²SCAN+rVV10 single point (16 atoms, 75 k-points): 1.7 min on 4 vCPUs (Intel Xeon).", "Together these used 12 vCPU-minutes."]}}